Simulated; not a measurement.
{"formula": "Mg2(BO3)F", "space_group": "R-3c", "property": "Bader charges", "method": {"name": "r²SCAN, with Bader's analysis of the density", "program": "our DFT code", "known_error": "In our tests on over 100 crystals, our DFT code's and VASP's mean charges of an element differed by 0.01 e in the median, and by about 0.3 e at most, in perchlorates, where our DFT code's match a calculation with all the electrons."}, "notes": ["A Bader charge is not an oxidation state: in a salt it's usually smaller, and in an alloy it also counts how the atoms share the space.", "Our own script averages the atoms' charges, and gives any maximum of the density on a bond between two like atoms of a non-metal or metalloid to those atoms.", "The remaining notes are on the crystal's structure and ground state.", "The gap in r²SCAN is typically 20 to 30% too narrow, by our tests."], "structure": {"cell": {"a": 4.969, "c": 31.071}, "sites": [["Mg", "12c", 0, 0, 0.0601], ["B", "6a", 0, 0, 0.25], ["O", "18e", 0.277, 0, 0.25], ["F", "6b", 0, 0, 0]], "relaxed_in": "r²SCAN", "starting_structure": "a calculated one from the Open Quantum Materials Database"}, "values": {"mean_charges_e": {"Mg": 1.76, "B": 2.42, "O": -1.68, "F": -0.91}, "mean_basin_volumes_Å3": {"Mg": 5.2, "B": 1.7, "O": 19.9, "F": 20.9}}, "ground_state": {"method": "r²SCAN", "program": "our DFT code", "energy_above_hull_meV_per_atom": 103, "magnetic_order": "none"}, "notes_on_the_results": {"notes": ["The basins leave out 16% of the cell, where the density is under 0.001 electrons per bohr³.", "The remaining notes are on the crystal's structure and ground state.", "Another structure of this formula, a measured one (COD 1511118) in space group Pnma, lies 99 meV per atom below the crystal."]}, "run_times": {"this_property": ["Our DFT code, r²SCAN single point with Bader charges (14 atoms, 242 k-points): 15 s on 4 vCPUs (AMD EPYC)."]}}